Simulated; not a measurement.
{"defect": "a dangling bond on O, backed by two Al", "passivant": "F in place of the O", "place": "2.0 Å into the amorphous Al₂O₃ from interface 2, monolayer MoS₂ over amorphous Al₂O₃", "stack": "amorphous Al₂O₃ on monolayer MoS₂", "series": ["one dangling bond's passivants (at H210, a dangling bond on O, backed by two Al) in a stack of amorphous Al₂O₃ on monolayer MoS₂, by the passivant", "F in place of the O on the dangling bonds in a stack of amorphous Al₂O₃ on monolayer MoS₂"], "model": "The clean cell has 210 atoms and is 12.7 × 11.0 Å in the plane. It repeats 6 Å of monolayer MoS₂ and 13 Å of amorphous Al₂O₃, with no vacuum. The periodic stack alternates unstrained monolayer MoS₂ with amorphous Al₂O₃, whose outermost O atoms are 11 Å apart, across van der Waals gaps. The oxide's faces have 2.9 hydroxyl groups per nm². The oxide was melted and quenched alone, between flat walls, on the learned potential NEP89, and then annealed on the learned potential PET-MAD, while a restraint kept the film from polarising along the normal. This one was chosen from 8 that r²SCAN+rVV10 relaxed, by their energies, gaps, built-in fields and odd coordinations. r²SCAN+rVV10 aged it by keeping whichever of 168 local disturbances lowered it, and relaxed its atoms and its period. It is one model of many possible local structures. The disorder of so small a cell leaves a built-in field of about 0.4 V/nm in the film, in HSE06, which shifts its levels with depth.", "method": "Plane-wave PAW DFT in our DFT code, with waves that fade out about a cutoff of 510 eV and end at 561, the one k-point (¼, ¼, ¼) and 0.01 eV of Gaussian smearing. The meta-GGA r²SCAN and the screened hybrid HSE06 each relaxed all the atoms, at a fixed lattice. In this stack r²SCAN has rVV10 and HSE06 has D3(BJ), and the others have no dispersion. In the model that corrects for periodic images, the sheet has its bulk crystal's permittivities over one layer's spacing, and a further 0.6 Å of vacuum, with smoothed edges, parts it from the insulator on each side. That width was fitted to the far atoms' potentials in 58 charged states of such stacks with glasses, and in five with h-BN. The learned potential PET-MAD, which knows no charge, relaxed 11 starts of the bare defect and 14 with the passivant, and proposed their forms. Rough neutral single points, and then the relaxed states' orbitals, suggested which charges could be stable with the Fermi level between about -1.0 and 3.7 eV on HSE06's scale below. No charge past ±4 was tried, nor past ±2 in a cell that differs from the clean one only by an O atom or an added H. r²SCAN relaxed the likeliest forms, and any that were built by rule, with the charge +1, 0 or −1 when bare and +2 or 0 with the passivant. HSE06 relaxed the lowest of them, and further starts. Each charge's lowest state was then solved again with a free spin and a search for lower electronic states. A charge counts only if it stays at the defect, and its periodic images are removed by this study's own solution of Komsa and Pasquarello's model for layered dielectrics. The single points are only of the charges that HSE06 holds. So small a cell can't show a shallow level. A layer's band edges are calculated apart, in the same functional on a k-mesh, and lined up by the potential at its inner atoms. They are the bulk material's, and lack a thin layer's confinement, though a monolayer's are those of the lone sheet. A crystal's have r²SCAN's shift from spin–orbit coupling, which nothing else has, and a glass's lie in the tails of its bands. No energy has vibrations or temperature.", "known_errors": "Against 10 measured activation energies of H₂'s reaction with dangling bonds and of the H's loss, with zero-point terms, HSE06 was 0.35 eV off on average (16% of their size). That missed our marks, but beat predicting no change between like cases. The others' mean misses were: HISS 0.36 eV (17%), r²SCAN 0.39 eV (18%). At the Si and Ge of a channel, its barriers counted from H₂ in the gas were on average 0.33 eV too low (21%), and its energies to free an H atom 0.48 eV too high (18%). Some of the measured barriers count from H₂ dissolved in the oxide, which could move that first error by 0.1 eV (6%) either way. Those are all in Si, SiGe, SiC or SiO₂, and no other material's, passivant's or step's energy was checked. r²SCAN's anharmonic X–H stretches were on average 2.6% from 12 measured ones, some of them on free surfaces. That failed our check, as it did no better between like cases than predicting no change. Against 10 measured levels of dangling bonds at Si and SiC under SiO₂, HSE06 was 0.58 eV off on average (28% of the gap). That failed our check, as it did no better between like cases than predicting no change. On Si its +1/0 levels were on average 0.31 eV too low (28%), and its 0/−1 levels 0.13 eV too high (12%). On SiC those of a C adatom over a second-layer C, which may not be the measured centre, were 2.01 eV too high (62%). Against 46 measured levels of main-group defects in bulk crystals, placed in the middle of such stacks' channels, HSE06 gave a value for 43, and was 0.13 eV off on average (7% of the gap). That missed our marks, but beat predicting no change between like cases. Against 24 measured levels of transition metals placed likewise, HSE06 was 0.18 eV off on average (13% of the gap). That passed our check. Against 9 measured levels in insulators, which are less surely assigned, HSE06 gave a value for 7, and was 0.54 eV off on average (8% of the insulator's calculated gap), mostly too low. That missed our marks, but beat predicting no change between like cases. Against 36 measured valence offsets at insulators, HSE06 was 0.73 eV off on average (36% of their size), mostly too low. That missed our marks, but beat predicting no change between like cases. HSE06's isotropic hyperfine couplings were a median of 22% from 9 measured ones. That missed our marks, but beat predicting no change between like cases. This stack's HSE06 barrier for holes from MoS₂ into amorphous Al₂O₃, as a mean over its interfaces, is 2.48 eV (75%) under one laboratory's measurement, which was probably on sapphire. A 4×4 k-mesh moved r²SCAN's formation energies of seven defects by up to 0.03 eV (about 1%) in a stack on Si that is 12 Å wide, and a Si vacancy's by 0.18 eV (about 5%) in one of 11 Å. The search for forms had one round unless the method says two, and it can miss a lower one, above all in a glass. After one round, a harder search put some charge over 0.1 eV lower in r²SCAN in 18 of 70 random defects, by 0.55 eV on average (19% of those formation energies) and up to 1.3. After two, a third round did so in 8 of 50 others, by 0.47 eV on average (23% of those formation energies) and up to 1.0. A state with fewer than two unpaired electrons had our DFT code's light search for lower electronic states, and its standard one lowered none of 180 such states. In 139 defects, VASP's r²SCAN levels on the same structures differed by 0.02 eV on average (0.8% of the first layer's HSE06 gap). In 73 cases drawn at random, a wider search from another seed found a passivated form over 0.1 eV lower in r²SCAN for 21, by up to 3.44 eV (74% of its binding energy). In 69 cases, VASP's r²SCAN binding energy on the same structures differed by 0.03 eV on average (0.5%).", "notes": ["Where a charge has rebonded, that goes into its binding and reaction energies too.", "Bare: In HSE06's charge +1 every held start rebonded, so that the defect left the site at which it was made, or spread into the glass. A level to a charge that stayed includes that rearrangement, which needn't be undone when the carrier returns.", "Bare: The defect may have further levels in its own layer's wider gap, since a charge whose orbital lies in the bands of monolayer MoS₂ can't be kept on it here.", "With the passivant: Other charges were tried only in r²SCAN, which gave none that HSE06 took up. This cell can't show a shallow level.", "With the passivant: The defect may have further levels in its own layer's wider gap, since a charge whose orbital lies in the bands of monolayer MoS₂ can't be kept on it here."], "conventions": "Edges, levels and orbitals count from each functional's own valence edge of monolayer MoS₂, where that layer comes nearest to the bare defect. A built-in field makes that edge vary with depth, which moves any energy that changes the charge. A binding energy is what it takes to remove the passivant, and a reaction energy is negative where passivation gives energy off. An energy at an edge or at mid-gap has the Fermi level there in monolayer MoS₂, and each defect in its lowest held charge. Atoms keep their numbers in the clean stack, added ones follow those, and z runs across the layers. Each near atom is at its periodic image nearest the defect, so a bond may cross the cell's edge. An IAO charge is an atom's charge in our DFT code's intrinsic atomic orbitals.", "band_edges_eV": {"HSE06": {"monolayer MoS₂": {"valence": 0.0, "conduction": 2.12}, "amorphous Al₂O₃": {"valence": -1.04, "conduction": 4.4}}, "HISS": {"monolayer MoS₂": {"valence": 0.0, "conduction": 2.14}, "amorphous Al₂O₃": {"valence": -1.57, "conduction": 4.94}}, "TASK": {"monolayer MoS₂": {"valence": 0.0, "conduction": 1.76}, "amorphous Al₂O₃": {"valence": -0.5, "conduction": 5.62}}, "r²SCAN": {"monolayer MoS₂": {"valence": 0.0, "conduction": 1.73}, "amorphous Al₂O₃": {"valence": -0.55, "conduction": 3.74}}}, "reaction_energy_at_mid-gap_eV": {"exchanging atoms with F₂ molecules and O₂ molecules": {"HSE06": -2.84, "HISS": -3.07, "r²SCAN": -2.64}}, "effect on the gap of monolayer MoS₂": {"bare, it has a deep level in the gap, with a charge that has rebonded; with the passivant, it is neutral across the gap": ["HSE06", "HISS"], "bare, it has a deep level in the gap; with the passivant, it is neutral across the gap": ["r²SCAN"]}, "lowest_held_charges_as_the_Fermi_level_rises_through_that_gap": {"bare": {"HSE06": ["+1", "0", "−1"], "HISS": ["+1", "0", "−1"], "TASK": ["0", "−1"], "r²SCAN": ["0", "−1"]}, "passivated": {"HSE06": ["0"], "HISS": ["0"], "r²SCAN": ["0"]}}, "charge_transition_levels_eV": {"bare": {"+1/0": {"HSE06": 0.24, "HISS": 0.38, "TASK": -0.57}, "0/−1": {"HSE06": 0.56, "HISS": 0.56, "TASK": 0.21, "r²SCAN": 0.33}}, "passivated": "No deep level was found."}, "agreement_of_the_functionals": {"all_give_the_reaction_with_the_elements_one_sign": true, "all_give_one_effect_on_the_gap": false}, "bare_at_mid-gap_in_HSE06": [{"charge": "−1", "net_spin_moment_mu_B": 0, "atoms": [{"atom": "O123", "bonds_angstrom": {"Al53": 1.716, "Al55": 1.779}, "bond_angles_degrees": [125.5], "iao_charge": -0.97, "iao_charge_in_the_clean_stack": -0.79}], "largest_move_of_a_host_atom_angstrom": {"within 5 Å": 0.19, "beyond": 0.28}, "localised_orbitals": [{"eV": -0.34, "spin": "both", "filling": 1.0, "share_on_the_near_atoms": 0.4, "largest_shares": {"O123": 0.21, "O197": 0.08, "O194": 0.05, "Mo29": 0.03}}, {"eV": -0.05, "spin": "both", "filling": 1.0, "share_on_the_near_atoms": 0.9, "largest_shares": {"O123": 0.45, "O189": 0.25, "O197": 0.07}}], "included_correction_for_periodic_images_eV": 0.14}], "passivated_in_HSE06": [{"charge": "0", "net_spin_moment_mu_B": 0, "atoms": [{"atom": "F211", "bonds_angstrom": {"Al53": 1.768, "Al55": 2.043}, "bond_angles_degrees": [125.9], "iao_charge": -0.52}], "new_bonds_angstrom": {"Al53–F211": 1.77, "Al55–F211": 2.04}, "largest_move_of_a_host_atom_angstrom": {"within 5 Å": 0.05, "beyond": 0.14}, "included_correction_for_periodic_images_eV": 0.0, "near_atoms_angstrom": {"F211": [0.0, 0.0, 0.0], "Al53": [-0.35, -1.67, -0.48], "Al55": [1.19, 1.31, -1.02], "O189": [2.32, -0.09, -1.18], "O194": [0.12, -1.49, -2.15], "O162": [-0.15, 2.55, -0.75], "O188": [-2.26, -1.59, -0.33], "O197": [0.42, -3.07, 0.03], "Al95": [-3.03, -0.19, -1.11], "O172": [1.06, 1.18, -2.84], "O169": [-2.91, 1.47, -0.42], "Al78": [1.58, -0.59, -2.88], "Al84": [-1.82, 2.69, -1.19], "O114": [-2.24, -0.21, -2.68], "O161": [2.27, 2.71, -0.49], "S40": [-0.75, 0.19, 3.58], "Al94": [-1.01, -1.3, -3.48]}}], "charges_tried_and_not_held_with_the_passivant": {"r²SCAN": {"+2": "a hole lay in the stack's own filled states, wholly or in part"}}, "run_times": ["r²SCAN relaxation in our DFT code, 11 runs (209 to 210 atoms): 71 to 590 s each on 16 vCPUs (AMD EPYC, AMD EPYC 9755, Intel Xeon, Intel Xeon 6975P-C).", "search of the defect's forms with the learned potential PET-MAD, 2 runs (209 atoms): 116 to 131 s each on 16 vCPUs (AMD EPYC, Intel Xeon).", "r²SCAN single point with a search for lower states in our DFT code, 4 runs (209 to 210 atoms): 210 to 668 s each on 16 vCPUs (AMD EPYC, Intel Xeon, Intel Xeon 6975P-C).", "r²SCAN rough single points on the proposed forms in our DFT code, 3 runs (209 atoms): 36 to 65 s each on 16 vCPUs (AMD EPYC).", "HSE06 relaxation in our DFT code, 5 runs (209 to 210 atoms): 489 to 2,404 s each on 16 vCPUs (AMD EPYC, AMD EPYC 9755, Intel Xeon).", "HSE06 single point with a search for lower states in our DFT code (210 atoms): 40 s on one H200.", "HSE06 single point with a search for lower states in our DFT code, 3 runs (209 atoms): 1,588 to 2,762 s each on 16 vCPUs (Intel Xeon).", "HISS single point with a search for lower states in our DFT code, 3 runs (209 atoms): 1,216 to 4,020 s each on 16 vCPUs (AMD EPYC, Intel Xeon).", "HISS single point with a search for lower states in our DFT code (210 atoms): 93 s on one H200.", "TASK single point with a search for lower states in our DFT code, 4 runs (209 to 210 atoms): 315 to 615 s each on 16 vCPUs (AMD EPYC, Intel Xeon).", "HSE06 single point with a search for lower states in our DFT code (209 atoms): 35 s on one H100.", "HISS single point with a search for lower states in our DFT code (209 atoms): 57 s on one H100."]}